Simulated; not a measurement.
{"formula": "Ru2VGe", "space_group": "Fm-3m", "property": "relaxed structure and ground state", "method": {"name": "vdW-DF3-opt2", "program": "VASP 6.6.1", "in_general": "The crystal is relaxed with density functional theory in VASP, a plane-wave PAW code, using vdW-DF3-opt2, a nonlocal van der Waals functional, with spin. DFT starts from a learned potential's guess (PET-MAD or PET-OMat) where that lies near the starting structure, and from the starting structure too where the guess goes far. A few collinear magnetic orders are tried wherever a moment survives, and the relaxation keeps the starting symmetry unless such an order lowers it. All this is at 0 K, for perfectly ordered crystals, without zero-point energy, spin–orbit coupling or a Hubbard U. VASP gives the energies, forces and stresses, and our own optimiser moves the atoms and the cell, with the stress corrected for the finite cutoff.", "caveats": ["This functional's exchange is a GGA's, which makes a magnetic insulator's gap far too narrow, or closes it. In our test rev-vdW-DF2 gave NiCl₂ 1.0 eV, where HSE06 gave 4.2."]}, "notes": ["This functional's exchange is a GGA's, which makes a magnetic insulator's gap far too narrow, or closes it. In our test rev-vdW-DF2 gave NiCl₂ 1.0 eV, where HSE06 gave 4.2."], "structure": {"cell": {"a": 5.986}, "sites": [["Ru", "8c", 0.25, 0.25, 0.25], ["V", "4a", 0, 0, 0], ["Ge", "4b", 0.5, 0.5, 0.5]], "relaxed_in": "vdW-DF3-opt2", "starting_structure": "a calculated one from the Materials Project", "before_relaxation": {"space_group": "Fm-3m", "cell": {"a": 5.99}, "sites": [["Ru", "8c", 0.25, 0.25, 0.25], ["V", "4a", 0, 0, 0], ["Ge", "4b", 0.5, 0.5, 0.5]]}}, "values": {"volume_Å3_per_atom": 13.41, "density_g_per_cm3": 10.09, "formation_energy_eV_per_atom": -0.331, "band_gap_eV": 0.0, "magnetic_order": "antiferromagnetic", "net_spin_moment_μB_per_formula_unit": 0.0, "largest_atomic_spin_moment_μB": 0.88}, "notes_on_the_results": {"notes": ["Relaxed Ru₂VGe: space group Fm-3m, 4 atoms in the primitive cell, 13.41 Å³ per atom, 10.09 g/cm³", "Neighbours: Ru has 4 Ge at 2.59 Å, 4 V at 2.59 Å and 6 Ru at 2.99 Å. V has 8 Ru at 2.59 Å and 6 Ge at 2.99 Å. Ge has 8 Ru at 2.59 Å and 6 V at 2.99 Å.", "Formation energy: −0.331 eV per atom, from hcp Ru (space group P6_3/mmc), bcc V (space group Im-3m) and Ge (space group Fd-3m).", "Magnetism: undecided, since the lowest states are too close to rank with confidence. One has a net moment of 1.0 μB per formula unit, and the results here are for another, which is antiferromagnetic, with no net moment. Spins are opposed in 2/3 of the V–V pairs at 4.23 Å and in none at 5.99 Å. The spins form alternating (100) layers, 3.0 Å apart. The moments within atomic spheres, whose radii are about 0.4 of each atom's shortest bond and so grow with it, are V ±0.88 μB.", "This is the lowest state found from five collinear starts. On the structure relaxed from parallel spins, rougher runs with fewer k-points give the states these energies in meV per V, by the share of V–V pairs that are opposed: this order (2/3 at 4.23 Å and none at 5.99 Å), −4.0; parallel, 0; 2/3 at 4.23 Å and 1/3 at 5.99 Å, +14.1; half at 4.23 Å and all at 5.99 Å, +19.4. With each relaxed and with the full k-points, this state lies 2.6 meV per V below parallel spins. The list leaves out the state without moments, which lies at +77.", "Band gap (vdW-DF3-opt2): none, so it is a metal. The density of states at the Fermi level, averaged over about 0.1 eV, is 0.62 per eV per atom."]}, "run_times": {"this_calculation": ["The learned potential PET-OMat, first guess at the structure, which DFT may not use (4 atoms): 8 s on 4 vCPUs (Intel Xeon).", "VASP, vdW-DF3-opt2 single point, 8 runs: from 20 s (4 atoms, 432 k-points, light settings) to 4.8 min (8 atoms, 1,000 k-points, spin-polarised) on 16 vCPUs, summing to 10 min.", "VASP, vdW-DF3-opt2 single point (16 atoms, 128 k-points, spin-polarised, light settings): 3.4 min on 32 vCPUs (Intel Xeon).", "The learned potential PET-OMat, finite-difference Hessian to precondition DFT's relaxation, 3 runs: from 8 s (8 atoms) to 10 s (4 atoms) on 4 vCPUs (AMD EPYC), summing to 27 s.", "VASP, vdW-DF3-opt2 relaxation, 3 runs (spin-polarised): from 74 s (4 atoms, 7×7×7 k-mesh, 2 steps) to 13 min (8 atoms, 1,000 k-points, 4 steps) on 16 vCPUs, summing to 17 min.", "VASP, vdW-DF3-opt2 single point with band energies (8 atoms, 1,000 k-points, bands at 123 k-points, spin-polarised): 7.3 min on 16 vCPUs (Intel Xeon).", "Together these used 11 vCPU-hours."]}}